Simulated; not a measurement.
{"formula": "C17H18BrO2P", "space_group": "P-1", "property": "Bader charges", "method": {"name": "r²SCAN+rVV10, with Bader's analysis of the density", "program": "our DFT code", "known_error": "In our tests on over 100 crystals, our DFT code's and VASP's mean charges of an element differed by 0.01 e in the median, and by about 0.3 e at most, in perchlorates, where our DFT code's match a calculation with all the electrons."}, "notes": ["Sites are numbered by element in the order of the structure's list, and are given only where an element's atoms differ by 0.05 e or more.", "A Bader charge is not an oxidation state: in a salt it's usually smaller, and in an alloy it also counts how the atoms share the space.", "Our own script averages the atoms' charges, and gives any maximum of the density on a bond between two like atoms of a non-metal or metalloid to those atoms.", "The remaining notes are on the crystal's structure and ground state.", "In a crystal of molecules, the gap in r²SCAN+rVV10 was typically 35 to 45% narrower than by G₀W₀ in our tests."], "structure": {"cell": {"a": 8.233, "b": 8.173, "c": 11.436, "alpha": 95.92, "beta": 91.09, "gamma": 99.8}, "sites": [["C", "2i", 0.0052, 0.0669, 0.341], ["C", "2i", 0.0535, 0.9722, 0.14], ["C", "2i", 0.0816, 0.1558, 0.8606], ["C", "2i", 0.0972, 0.0846, 0.2406], ["C", "2i", 0.1304, 0.0606, 0.6598], ["C", "2i", 0.1675, 0.6554, 0.4342], ["C", "2i", 0.1742, 0.1717, 0.7605], ["C", "2i", 0.1723, 0.6324, 0.8917], ["C", "2i", 0.1874, 0.5403, 0.3397], ["C", "2i", 0.2212, 0.6337, 0.5466], ["C", "2i", 0.2594, 0.4016, 0.3581], ["C", "2i", 0.2948, 0.4971, 0.5652], ["C", "2i", 0.3134, 0.3806, 0.4713], ["C", "2i", 0.3595, 0.6837, 0.9039], ["C", "2i", 0.4111, 0.7638, 0.0293], ["C", "2i", 0.4123, 0.8132, 0.8197], ["C", "2i", 0.4504, 0.1607, 0.2408], ["H", "2i", 0.0383, 0.1539, 0.4193], ["H", "2i", 0.1178, 0.2405, 0.9397], ["H", "2i", 0.1239, 0.9872, 0.0615], ["H", "2i", 0.1108, 0.7621, 0.419], ["H", "2i", 0.1101, 0.7396, 0.9094], ["H", "2i", 0.1331, 0.5427, 0.9542], ["H", "2i", 0.1353, 0.5732, 0.8029], ["H", "2i", 0.148, 0.5576, 0.2514], ["H", "2i", 0.2033, 0.0708, 0.5821], ["H", "2i", 0.2071, 0.7243, 0.6202], ["H", "2i", 0.2812, 0.27, 0.7632], ["H", "2i", 0.3404, 0.4836, 0.6527], ["H", "2i", 0.3238, 0.8963, 0.8093], ["H", "2i", 0.3732, 0.2757, 0.4859], ["H", "2i", 0.3558, 0.6813, 0.0924], ["H", "2i", 0.3703, 0.884, 0.0468], ["H", "2i", 0.4548, 0.2163, 0.9586], ["H", "2i", 0.4575, 0.4393, 0.103], ["P", "2i", 0.2664, 0.2543, 0.2309], ["O", "2i", 0.2546, 0.3306, 0.1182], ["O", "2i", 0.424, 0.5347, 0.8775], ["Br", "2i", 0.4305, 0.9882, 0.3452]], "relaxed_in": "r²SCAN+rVV10", "starting_structure": "a measured one from the Crystallography Open Database"}, "values": {"mean_charges_e": {"C": -0.12, "H": 0.09, "P": 3.21, "O": -1.34, "Br": -0.1}, "charges_of_unlike_sites_e": {"C1": -0.05, "C2": -0.04, "C3": -0.05, "C4": -0.7, "C5": -0.05, "C6": -0.03, "C7": -0.05, "C8": -0.02, "C9": -0.03, "C10": -0.04, "C11": -0.72, "C12": -0.03, "C13": -0.04, "C14": 0.61, "C15": -0.03, "C16": 0.02, "C17": -0.75, "H1": 0.06, "H2": 0.11, "H3": 0.06, "H4": 0.06, "H5": 0.02, "H6": 0.04, "H7": 0.01, "H8": 0.08, "H9": 0.05, "H10": 0.06, "H11": 0.09, "H12": 0.08, "H13": 0.08, "H14": 0.06, "H15": 0.03, "H16": 0.01, "H17": 0.04, "H18": 0.62, "O1": -1.5, "O2": -1.18}, "mean_basin_volumes_Å3": {"C": 11.0, "H": 6.2, "P": 5.0, "O": 16.9, "Br": 34.9}}, "ground_state": {"method": "r²SCAN+rVV10", "program": "our DFT code", "energy_above_hull_meV_per_atom": 186, "magnetic_order": "none"}, "run_times": {"this_property": ["Our DFT code, r²SCAN+rVV10 single point with Bader charges (78 atoms, 60 k-points): 39 s on 16 vCPUs (AMD EPYC)."]}}